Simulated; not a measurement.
{"formula": "Ti2RhIr5", "space_group": "Amm2", "property": "plasma frequency and Fermi velocity", "method": {"name": "r²SCAN", "program": "The DFT code and BoltzTraP2 26.3.1", "known_error": "In our tests on 28 metals, its plasma frequencies missed the measured ones by 13% in the median and were mostly too high, most of all in the magnets Fe and FeSn, at 1.7 and 2.6 times the measured."}, "notes": ["BoltzTraP2 interpolated the bands from 2031 irreducible k-points. The sums over the Fermi surface are at 300 K, without spin–orbit coupling. The plasma frequency is Drude's, unscreened. All electrons are taken to have one mean free path λ, which isn't calculated. Correlations that make electrons heavier are left out."], "caution": "The crystal's structure or ground state is in some doubt; see the notes after the results.", "structure": {"cell": {"a": 4.387, "b": 5.49, "c": 9.481}, "sites": [["Ti", "2a", 0, 0, 0], ["Ti", "2b", 0.5, 0, 0.3314], ["Rh", "2a", 0, 0, 0.4991], ["Ir", "2b", 0.5, 0, 0.8321], ["Ir", "4d", 0, 0.249, 0.7476], ["Ir", "4e", 0.5, 0.2479, 0.5825]], "relaxed_in": "r²SCAN", "starting_structure": "a calculated one from the Open Quantum Materials Database"}, "values": {"plasma_frequency_eV": 4.57, "rms_fermi_velocity_1e5_m_per_s": 4.11, "resistivity_times_mean_free_path_1e-16_ohm_m2": 10.8, "lowest_plasma_frequency_eV": 4.48, "highest_plasma_frequency_eV": 4.66, "resistivity_times_mean_free_path_along_best_axis_1e-16_ohm_m2": 10.4, "resistivity_times_mean_free_path_along_worst_axis_1e-16_ohm_m2": 11.2}, "ground_state": {"method": "r²SCAN", "program": "dft", "energy_above_hull_meV_per_atom": 48, "magnetic_order": "none"}, "notes_on_the_results": {"notes": ["The plasma frequency is 4.66 eV along b, 4.57 along a and 4.48 along c, with a root mean square of 4.57. On their own k-mesh, these sums have 0.68 states per eV and atom at the Fermi level.", "The resistivity times λ is 10.4 × 10⁻¹⁶ Ω m² along b, 10.7 along a and 11.2 along c, with a harmonic mean of 10.8.", "The remaining notes are on the crystal's structure and ground state.", "Another structure of this formula, one from Alexandria in space group Pbam, lies 48 meV per atom below the crystal."]}, "run_times": {"this_property": ["r²SCAN single point with band energies (8 atoms, 360 k-points, bands at 120 k-points): 41 s on 4 vCPUs (Intel Xeon).", "r²SCAN single point with band energies, 7 runs (8 atoms, 360 k-points): from 19 s (bands at 301 k-points) to 72 s (bands at 1,015 k-points) on 16 vCPUs (Intel Xeon), summing to 4.4 min.", "BoltzTraP2, band interpolation and Boltzmann transport, 4 runs (8 atoms, 8 bands): from 8 s (120 irreducible k-points) to 31 s (2,031 irreducible k-points) on 4 vCPUs (AMD EPYC), summing to 59 s.", "Together these used 77 vCPU-minutes."]}}